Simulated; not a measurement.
{"formula": "RbInP2Se7", "space_group": "C2", "property": "spin–orbit splittings at the band edges", "method": {"name": "r²SCAN with spin–orbit coupling", "program": "dft", "known_error": "In our tests on 11 semiconductors with no atom heavier than tellurium, r²SCAN's split-off energies were typically 5% under the measured ones (in Carrier and Wei, arXiv:cond-mat/0403409), while its gaps are usually too narrow, and its spin splittings have had only one test against measurement (Sakano et al., arXiv:1205.3005)."}, "notes": ["The bands, and so the gap, were made self-consistent with spin–orbit coupling, with no atom moved.", "Coordinates of k are in the reciprocal axes of the conventional cell.", "The remaining notes are on the crystal's structure and ground state.", "The gap in r²SCAN+rVV10 is typically 20 to 30% too narrow, by our tests."], "structure": {"cell": {"a": 9.275, "b": 10.407, "c": 6.829, "beta": 101.33}, "sites": [["Rb", "2a", 0, 0, 0], ["In", "2b", 0, 0.5018, 0.5], ["P", "4c", 0.204, 0.1616, 0.5865], ["Se", "2b", 0, 0.031, 0.5], ["Se", "4c", 0.1563, 0.5347, 0.2023], ["Se", "4c", 0.1558, 0.3284, 0.7578], ["Se", "4c", 0.1998, 0.6925, 0.676]], "relaxed_in": "r²SCAN+rVV10", "starting_structure": "a calculated one from the Alexandria database"}, "values": {"r²SCAN_gap_without_the_coupling_eV": 1.6, "r²SCAN_gap_with_the_coupling_eV": 1.58, "valence_top_at": "near k = (0.08, 0, −0.08)", "conduction_bottom_at": "near k = (0.21, 0, −0.28)", "valence_spin_splitting_meV": 10, "valence_spin_splitting_coefficient_α_eV_Å": 0.17, "conduction_spin_splitting_meV": 37}, "ground_state": {"method": "r²SCAN+rVV10", "program": "dft", "energy_above_hull_meV_per_atom": 30, "magnetic_order": "none"}, "notes_on_the_results": {"notes": ["Without the coupling, neither edge is a threefold level that lies clear of the other bands, so no split-off energy is given.", "Spins at the valence edge: the band's two branches lie 10 meV apart. The edge lies 0.088 Å⁻¹ from Γ, where time reversal makes them meet, and 4.5 meV higher than the band there. Near Γ they part by 2αk, with a linear coefficient α of 0.17 eV Å roughly along [2 0 1] and next to nothing across it. The edge's offset is partly in a direction with less splitting, and parts the levels only as 0.033 Å⁻¹ would at the largest α. The spins mix Rashba's pattern with a radial one. Their component along any one axis makes up at most 88% of their squared length, with each direction of k weighted by its splitting squared. Rashba's pattern makes up 67% of the spins' squared length, with the same weights.", "Spins at the conduction edge: the band's two branches lie 37 meV apart, with their spins roughly along [1 0 −2]. The edge is a valley away from the k-points at which time reversal makes them meet, so it has no linear coefficient. Of such points the band comes nearest to the edge at Γ, 152 meV higher, near which its branches part by 2αk, with α of 0.27 eV Å roughly along [1 0 2] and next to nothing across it."]}, "run_times": {"this_property": ["r²SCAN single point, 2 runs (11 atoms): 11 s (36 k-points) and 33 s (128 k-points) on 4 vCPUs (Intel Xeon).", "r²SCAN single point with band energies (11 atoms, 36 k-points, bands at 87 k-points): 42 s on 16 vCPUs (Intel Xeon).", "r²SCAN single point with band energies, 2 runs (11 atoms, 36 k-points): 19 s (bands at 18 k-points) and 24 s (bands at 10 k-points) on 4 vCPUs.", "r²SCAN+SOC single point with band energies (11 atoms, 36 k-points, with a search for the band edges over many further k-points): 80 s on 16 vCPUs (Intel Xeon).", "Together these used 38 vCPU-minutes."]}}